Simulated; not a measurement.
{"formula": "Hf", "space_group": "P6_3/mmc", "property": "relaxed structure and ground state", "method": {"name": "revPBE+D3", "program": "dft", "in_general": "The crystal is relaxed with density functional theory in a plane-wave PAW code, using revPBE+D3, with spin. That is revPBE, a GGA functional, with the D3(BJ) correction for dispersion forces. DFT starts from a learned potential's guess (PET-MAD or PET-OMat) where that lies near the starting structure, and from the starting structure too where the guess goes far. A few collinear magnetic orders are tried wherever a moment survives, and the relaxation keeps the starting symmetry unless such an order lowers it. All this is at 0 K, for perfectly ordered crystals, without zero-point energy, spin–orbit coupling or a Hubbard U."}, "values": {"volume_Å3_per_atom": 21.75, "density_g_per_cm3": 13.63, "formation_energy_eV_per_atom": 0.0, "band_gap_eV": 0.0, "magnetic_order": "none"}, "structure": {"cell": {"a": 3.166, "c": 5.013}, "sites": [["Hf", "2c", "1/3", "2/3", 0.25]], "relaxed_in": "revPBE+D3", "starting_structure": "a measured one from the Crystallography Open Database", "before_relaxation": {"space_group": "P6_3/mmc", "cell": {"a": 3.196, "c": 5.051}, "sites": [["Hf", "2c", "1/3", "2/3", 0.25]]}}, "measured": ["Measured at an unlisted temperature: a = 3.196 Å and c = 5.051 Å (Russell, Journal of Applied Physics 24, 232, 1953; COD 1539076). The relaxed volume is 2.6% smaller."], "notes_on_the_results": {"notes": ["Relaxed Hf: space group P6_3/mmc, 2 atoms in the primitive cell, 21.75 Å³ per atom, 13.63 g/cm³", "Neighbours: Hf has 12 Hf (6 at 3.10 and 6 at 3.17 Å) [anticuboctahedron].", "Formation energy: 0.000 eV per atom, from hcp Hf (space group P6_3/mmc).", "Magnetism: no moments. No lower state came from starting with parallel spins.", "Band gap (revPBE+D3): none, so it is a metal. The density of states at the Fermi level, averaged over about 0.1 eV, is 0.70 per eV per atom."]}, "run_times": {"this_calculation": ["revPBE+D3 single point, 3 runs (2 atoms): from 1 s (1,521 k-points, light settings) to 4 s (1,521 k-points, spin-polarised, light settings) on 4 vCPUs (AMD EPYC), summing to 7 s.", "revPBE+D3 relaxation, 2 runs (2 atoms): 9 s (2,560 k-points, 5 steps) and 12 s (5,733 k-points, 4 steps) on 4 vCPUs (AMD EPYC).", "revPBE+D3 single point with band energies (2 atoms, 1,176 k-points, bands at 356 k-points): 7 s on 4 vCPUs (Intel Xeon).", "s-dftd3, D3 dispersion energies at several volumes (2 atoms): 1 s on 4 vCPUs (AMD EPYC).", "Together these used 2.4 vCPU-minutes."]}}